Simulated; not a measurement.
{"formula": "Ba7Ca5", "space_group": "C2/m", "property": "electric field gradients and quadrupole couplings", "method": {"name": "r²SCAN", "program": "dft", "known_error": "In our tests on 74 crystals, none a known magnet or with a U, 83 quadrupole couplings lay typically 10% from the measured ones, but small ones can be far off, and in four salts with nearly degenerate d orbitals Fe's Mössbauer splittings were mostly 1.6 to 3 times too large."}, "notes": ["The gradients are those of the magnetic state, whose order, uneven filling of the orbitals or slight distortion can give a site a gradient or an asymmetry that the structure's symmetry forbids. An NQR line leaves out the hyperfine field of that order, which would split it."], "caution": "Some of these results are doubtful; see the notes after them.", "structure": {"cell": {"a": 14.603, "b": 6.824, "c": 13.647, "beta": 90.55}, "sites": [["Ba", "2a", 0, 0, 0], ["Ba", "4i", 0.1712, 0, 0.2457], ["Ba", "4i", 0.3372, 0, 0.5018], ["Ba", "4i", 0.4914, 0, 0.2349], ["Ca", "2c", 0, 0, 0.5], ["Ca", "4i", 0.1634, 0, 0.7392], ["Ca", "4i", 0.3145, 0, 0.9824]], "relaxed_in": "r²SCAN", "starting_structure": "a calculated one from the Alexandria database"}, "values": {"sites": null}, "ground_state": {"method": "r²SCAN", "program": "dft", "energy_above_hull_meV_per_atom": 25, "magnetic_order": "ferromagnetic"}, "notes_on_the_results": {"notes": ["The gradients are for atoms at rest. Vzz is the tensor's principal value of largest size, in 10²¹ V/m², and η its asymmetry. C_Q is the size of eQVzz/h, for ¹³⁷Ba, which has spin 3/2 and Q = +236 mb (Stone, IAEA, INDC(NDS)-0833, 2021). A site's number counts its element's sites in the structure's order. None is given as a value, since a gradient at Ba didn't settle.", "At Ba1, Vzz = +6.73 and η = 0.10, so ¹³⁷Ba has C_Q = 38.4 MHz and its NQR line at 19.2 MHz. A coarser mesh of k-points changes it by 18%.", "At Ba2, Vzz = +5.24 and η = 0.26, so ¹³⁷Ba has C_Q = 29.9 MHz and its NQR line at 15.1 MHz. A coarser mesh of k-points changes it by 21%.", "The gradient at Ba3 didn't settle, since its Vzz of about +2.61 changes by 1.63 on a coarser mesh of k-points.", "The gradient at Ba4 didn't settle, since its Vzz of about +0.53 changes by 0.62 on a coarser mesh of k-points.", "Vzz at other sites: Ca1 +0.24, Ca2 −0.35, Ca3 −1.00. Vzz at Ca is unsure, since it changes much with the k-points.", "At another element's site that isn't called unsure, a coarser mesh of k-points may change the gradient by up to a quarter, or by 0.04 × 10²¹ V/m² where it is small.", "The remaining notes are on the crystal's structure and ground state.", "Another structure of this formula, one from Alexandria in space group Cmmm, lies 6 meV per atom below the crystal.", "DFT often gives a metal weak moments that the real one lacks, so this one's may not be real."]}, "run_times": {"this_property": ["r²SCAN single point with electric field gradients, 2 runs (12 atoms, spin-polarised): 8.2 min (300 k-points) and 11 min (128 k-points) on 16 vCPUs (AMD EPYC)."]}}